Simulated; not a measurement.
{"material": "amorphous Y₀.₈Si₀.₂O₁.₆ on monolayer MoSe₂", "family": "amorphous insulators on monolayer channels", "design": {"channel": "MoSe2", "host": "Y", "guest": "Si", "share": 0.2, "nitrogen": 0}, "what": "one cell of amorphous Y₀.₈Si₀.₂O₁.₆", "formula": "Y32O64Si8", "method": "Quenched from the melt with the learned potential PET-MAD, which also gave the vibrations, and relaxed with its cell in r²SCAN (our DFT code). The gap with vibrations is from one snapshot, so its difference from the gap at rest is noisy. A gap is at Γ. It passes over one filled level for every 20 anions, and up to as many empty ones that are spread over fewer than ten atoms. The optical permittivity is from r²SCAN in VASP.", "check_against_measurements": {"summary": "This method failed its check, against 20 barriers for holes by photoemission on MoS₂ and WS₂ of one or more layers. A change of insulator was 1.31 eV off (root mean square), where 0.5 was allowed and predicting no change gives 1.28. The values were 1.0 eV off, and the worst, one each of TiO₂ and ZnO, 2.5 eV. Three changes of channel on silica were 0.95 eV off, against 0.57. Six conduction edges by internal photoemission were from 0.4 eV too low to 1.4 eV too high. These figures are from before hydrogen was tethered to the anions in the melt. The channel's gap, which the barrier for electrons subtracts, is unchecked, as are the density, the permittivity and the bonds.", "properties": {}}, "caveats": ["By our own rule, a cell is partly crystallised if its cations' strongest Bragg peak is over half a perfect crystal's. Glassy ones have 0.15 to 0.4 of it, and some lie between.", "The hybrid's gaps of these glasses can miss those of real films by about 2 eV either way. Silica's is 9.9 eV against a measured 8.9 (Afanas'ev and Stesmans, 2000)."], "quench_ps": 13.8, "partly_crystallised": false, "density_g_cm3": 4.629, "optical_permittivity_zz": 3.492, "gap_ev": {"r2scan": 4.348, "hse06": 5.364, "dielectric_dependent_pbe0": 6.437, "dielectric_dependent_pbe0_with_vibrations": 6.281}, "cations": {"Si": {"anions_around": 4.0, "median_bond_angstrom": 1.633}, "Y": {"anions_around": 6.531, "median_bond_angstrom": 2.312}}, "largest_force_left_ev_angstrom": 0.018, "structure_from_learned_potential": {"lattice_angstrom": [[11.394, 0.0, 0.0], [0.0, 11.394, 0.0], [0.0, 0.0, 11.394]], "sites_fractional": [["O", 0.2108, 0.9716, 0.7495], ["O", 0.2916, 0.5149, 0.1974], ["Y", 0.3227, 0.4423, 0.7264], ["O", 0.53, 0.0716, 0.174], ["Si", 0.2157, 0.8787, 0.2659], ["Y", 0.6125, 0.9365, 0.7317], ["O", 0.1678, 0.4013, 0.8176], ["O", 0.4339, 0.8891, 0.8361], ["Y", 0.0524, 0.9637, 0.869], ["O", 0.5363, 0.2407, 0.5401], ["O", 0.9024, 0.6728, 0.1705], ["Y", 0.7112, 0.273, 0.4267], ["Y", 0.6801, 0.1469, 0.9981], ["O", 0.0891, 0.1425, 0.5117], ["O", 0.5096, 0.4989, 0.1101], ["Y", 0.8486, 0.7529, 0.7229], ["Y", 0.0472, 0.7328, 0.0636], ["O", 0.9645, 0.9077, 0.7163], ["Y", 0.469, 0.9535, 0.0117], ["O", 0.5576, 0.0819, 0.8614], ["Y", 0.7509, 0.5559, 0.2472], ["Y", 0.1039, 0.9582, 0.5813], ["Si", 0.5412, 0.1329, 0.2996], ["Si", 0.5998, 0.4277, 0.028], ["O", 0.6655, 0.7074, 0.1664], ["Y", 0.7968, 0.9878, 0.4908], ["O", 0.6857, 0.7771, 0.8361], ["O", 0.4355, 0.0913, 0.3914], ["Y", 0.6466, 0.6855, 0.501], ["O", 0.0215, 0.3633, 0.465], ["O", 0.4087, 0.2758, 0.7731], ["Y", 0.9407, 0.7598, 0.3467], ["O", 0.5439, 0.2756, 0.2975], ["Si", 0.1799, 0.4726, 0.1153], ["O", 0.2848, 0.1699, 0.1944], ["O", 0.2292, 0.3529, 0.0553], ["Y", 0.4543, 0.6541, 0.2243], ["Si", 0.4491, 0.1275, 0.5334], ["O", 0.8712, 0.177, 0.4836], ["O", 0.0995, 0.0947, 0.058], ["O", 0.7364, 0.6, 0.6606], ["Si", 0.9983, 0.225, 0.4383], ["Y", 0.3665, 0.0891, 0.7784], ["O", 0.3127, 0.3393, 0.3716], ["Y", 0.878, 0.4897, 0.5679], ["O", 0.5511, 0.2936, 0.0359], ["O", 0.1389, 0.5696, 0.022], ["Y", 0.1011, 0.2675, 0.9241], ["O", 0.8375, 0.1619, 0.1133], ["O", 0.1302, 0.7699, 0.888], ["O", 0.0092, 0.1446, 0.8126], ["O", 0.3159, 0.1558, 0.5698], ["Y", 0.5555, 0.6261, 0.7659], ["Y", 0.8191, 0.4499, 0.8929], ["O", 0.7358, 0.4378, 0.0782], ["O", 0.9348, 0.8908, 0.0182], ["O", 0.2878, 0.7604, 0.2843], ["O", 0.6122, 0.4724, 0.8898], ["O", 0.2016, 0.7691, 0.5968], ["Y", 0.2396, 0.158, 0.3857], ["O", 0.1969, 0.5321, 0.5967], ["O", 0.492, 0.7409, 0.6221], ["O", 0.896, 0.6429, 0.9019], ["Y", 0.6263, 0.8883, 0.233], ["Y", 0.59, 0.3054, 0.7288], ["O", 0.9638, 0.8996, 0.474], ["O", 0.365, 0.6074, 0.8092], ["O", 0.6589, 0.0846, 0.3663], ["O", 0.8143, 0.3817, 0.3157], ["O", 0.7482, 0.3487, 0.5964], ["Y", 0.187, 0.4863, 0.3793], ["O", 0.4831, 0.0187, 0.6156], ["Y", 0.9373, 0.0156, 0.1721], ["Si", 0.1221, 0.6505, 0.5719], ["O", 0.0812, 0.6462, 0.4359], ["Y", 0.8662, 0.2114, 0.7047], ["O", 0.3613, 0.5866, 0.4224], ["Y", 0.4685, 0.4306, 0.4549], ["O", 0.2642, 0.9509, 0.1491], ["O", 0.9318, 0.4233, 0.7423], ["O", 0.0807, 0.4451, 0.2157], ["Y", 0.0663, 0.5561, 0.834], ["O", 0.2236, 0.951, 0.3905], ["O", 0.968, 0.3795, 0.9921], ["Y", 0.9244, 0.3237, 0.1741], ["O", 0.5335, 0.7876, 0.373], ["O", 0.4695, 0.8139, 0.1266], ["O", 0.6748, 0.9449, 0.0436], ["O", 0.8188, 0.6302, 0.4211], ["Y", 0.2897, 0.7833, 0.7831], ["O", 0.5055, 0.4686, 0.6434], ["O", 0.595, 0.5355, 0.3658], ["Si", 0.2374, 0.082, 0.0942], ["O", 0.7388, 0.0756, 0.6609], ["O", 0.0053, 0.6442, 0.6554], ["Y", 0.3928, 0.3355, 0.1629], ["O", 0.7277, 0.8405, 0.5877], ["O", 0.0787, 0.8537, 0.2266], ["O", 0.0211, 0.1889, 0.2997], ["Y", 0.7681, 0.7748, 0.0158], ["O", 0.7471, 0.266, 0.8496], ["O", 0.8167, 0.9102, 0.2869], ["Y", 0.369, 0.7718, 0.4718], ["O", 0.3123, 0.0889, 0.9732]]}, "structure_after_r2scan": {"lattice_angstrom": [[11.654, -0.282, -0.107], [-0.282, 11.219, 0.098], [-0.107, 0.098, 11.24]], "sites_fractional": [["O", 0.204, 0.9744, 0.7526], ["O", 0.302, 0.5234, 0.1921], ["Y", 0.3249, 0.4445, 0.7473], ["O", 0.5363, 0.0717, 0.1662], ["Si", 0.2156, 0.8664, 0.2634], ["Y", 0.609, 0.9336, 0.7188], ["O", 0.1625, 0.387, 0.8148], ["O", 0.4256, 0.8875, 0.8296], ["Y", 0.05, 0.9635, 0.8647], ["O", 0.5293, 0.2277, 0.5446], ["O", 0.8886, 0.6604, 0.1689], ["Y", 0.7092, 0.2631, 0.4376], ["Y", 0.6817, 0.1495, 0.0016], ["O", 0.0949, 0.1527, 0.5059], ["O", 0.5288, 0.4964, 0.1226], ["Y", 0.8486, 0.757, 0.7263], ["Y", 0.0304, 0.7159, 0.0509], ["O", 0.9589, 0.9232, 0.7026], ["Y", 0.4732, 0.9517, 0.0043], ["O", 0.5604, 0.088, 0.8471], ["Y", 0.7336, 0.5518, 0.2504], ["Y", 0.1106, 0.9667, 0.5762], ["Si", 0.5419, 0.1298, 0.2949], ["Si", 0.6059, 0.423, 0.0341], ["O", 0.6628, 0.7125, 0.173], ["Y", 0.814, 0.9858, 0.491], ["O", 0.6856, 0.7817, 0.8368], ["O", 0.4325, 0.0841, 0.3793], ["Y", 0.6464, 0.6829, 0.505], ["O", 0.0351, 0.3765, 0.4596], ["O", 0.4022, 0.2734, 0.7756], ["Y", 0.9424, 0.7551, 0.3423], ["O", 0.5477, 0.2742, 0.2993], ["Si", 0.1904, 0.4811, 0.1073], ["O", 0.2922, 0.1637, 0.1864], ["O", 0.2325, 0.357, 0.055], ["Y", 0.4595, 0.6578, 0.2267], ["Si", 0.443, 0.1107, 0.5241], ["O", 0.8803, 0.1874, 0.4885], ["O", 0.1104, 0.084, 0.0524], ["O", 0.7391, 0.5983, 0.6655], ["Si", 0.0049, 0.236, 0.4361], ["Y", 0.3632, 0.0826, 0.7739], ["O", 0.3139, 0.3414, 0.3616], ["Y", 0.8705, 0.4945, 0.5592], ["O", 0.5482, 0.2893, 0.0349], ["O", 0.1518, 0.5759, 0.0081], ["Y", 0.0892, 0.2662, 0.9372], ["O", 0.847, 0.1695, 0.1081], ["O", 0.117, 0.7693, 0.8778], ["O", 0.9932, 0.1454, 0.8248], ["O", 0.3137, 0.1366, 0.5602], ["Y", 0.5592, 0.6262, 0.7751], ["Y", 0.8164, 0.4551, 0.8884], ["O", 0.7411, 0.4272, 0.0829], ["O", 0.9326, 0.8889, 0.0167], ["O", 0.2941, 0.7575, 0.2995], ["O", 0.6185, 0.475, 0.8971], ["O", 0.2017, 0.7879, 0.5901], ["Y", 0.2368, 0.1572, 0.3748], ["O", 0.1908, 0.5758, 0.6643], ["O", 0.5063, 0.7418, 0.6269], ["O", 0.8942, 0.6453, 0.9023], ["Y", 0.6319, 0.8946, 0.2357], ["Y", 0.5842, 0.2953, 0.7361], ["O", 0.9724, 0.8979, 0.4654], ["O", 0.3803, 0.6095, 0.8306], ["O", 0.6555, 0.0769, 0.3643], ["O", 0.8124, 0.3868, 0.3311], ["O", 0.7385, 0.35, 0.6008], ["Y", 0.1919, 0.4941, 0.3725], ["O", 0.4698, 0.992, 0.5986], ["Y", 0.9424, 0.0222, 0.1657], ["Si", 0.1169, 0.666, 0.5814], ["O", 0.0849, 0.6374, 0.444], ["Y", 0.8612, 0.2143, 0.7087], ["O", 0.3516, 0.5775, 0.4565], ["Y", 0.4635, 0.4239, 0.467], ["O", 0.2663, 0.937, 0.1434], ["O", 0.9271, 0.4222, 0.7362], ["O", 0.0884, 0.459, 0.2054], ["Y", 0.0644, 0.544, 0.8204], ["O", 0.2102, 0.9562, 0.3758], ["O", 0.9674, 0.3928, 0.9887], ["Y", 0.9182, 0.3433, 0.1773], ["O", 0.5346, 0.7864, 0.3755], ["O", 0.4736, 0.8145, 0.126], ["O", 0.6774, 0.9492, 0.0416], ["O", 0.8113, 0.6326, 0.4207], ["Y", 0.2801, 0.771, 0.7887], ["O", 0.5031, 0.4656, 0.6546], ["O", 0.5828, 0.537, 0.3734], ["Si", 0.2462, 0.07, 0.0873], ["O", 0.7317, 0.0796, 0.6465], ["O", 0.9928, 0.6562, 0.648], ["Y", 0.3941, 0.3381, 0.165], ["O", 0.7321, 0.8414, 0.586], ["O", 0.0847, 0.8248, 0.2187], ["O", 0.0181, 0.2006, 0.2944], ["Y", 0.7645, 0.7789, 0.0197], ["O", 0.7452, 0.2671, 0.8514], ["O", 0.8237, 0.9131, 0.2821], ["Y", 0.3794, 0.7762, 0.4834], ["O", 0.3223, 0.079, 0.9694]]}, "run_times": ["r²SCAN and HSE06 on the channel in our DFT code, 2 runs (3 to 12 atoms): 10 to 58 s each on 16 vCPUs (AMD EPYC).", "melt, quench and vibrations of the glass with PET-MAD, 6 runs (104 atoms): 2,905 to 3,006 s each on 4 vCPUs (AMD EPYC).", "r²SCAN relaxation of the glass in our DFT code, 6 runs (104 atoms): 149 to 583 s each on 16 vCPUs (AMD EPYC, Intel Xeon).", "levels of the glass in our DFT code, once with HSE06 and twice with dielectric-dependent PBE0, 6 runs (104 atoms): 224 to 432 s each on 16 vCPUs (AMD EPYC, Intel Xeon).", "melt and quench of the film with PET-MAD, 16 runs (129 atoms): 1,687 to 2,812 s each on 4 vCPUs (AMD EPYC).", "relaxation of the sheet on the film with PET-MAD and D3, 16 runs (165 atoms): 258 to 658 s each on 4 vCPUs (AMD EPYC, Intel Xeon).", "r²SCAN+rVV10 relaxation of the stack in our DFT code, 16 runs (165 atoms): 58 to 245 s each on 16 vCPUs (AMD EPYC, Intel Xeon)."]}